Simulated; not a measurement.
{"formula": "Co6Zn5Ge", "space_group": "P2/m", "property": "relaxed structure and formation energy", "method": {"name": "r²SCAN", "program": "dft", "known_error": "On magnetic metals in our tests, it missed measured formation enthalpies by 0.08 eV per atom and volumes by 2% on average. Its competing phases and elements may have used any of our builds. Put on one zero, their energies agreed within 0.13 meV per atom in nine of ten, but about one magnetic run in fifty ended in another state."}, "notes": ["A learned potential took the relaxation's first steps, and DFT finished it. No distortion of lower symmetry was looked for, except any that an order of spins or orbitals brings, so the crystal may be unstable against one.", "The hull is built from a list of measured and predicted phases of these elements, in the same method. Most of those were relaxed by a learned potential and then loosely by DFT, which in a few left the potential's cell as it was.", "In our tests the cohesive energies of 22 transition metals missed by 0.4 eV per atom on average, and a compound carries its elements' errors in proportion.", "The states at the Fermi level are averaged over about 0.1 eV.", "A label such as Co1 counts that element's sites, in the structure's order.", "The formation energy is relative to ferromagnetic fcc Co (lower in r²SCAN than its usual form), hcp Zn and diamond Ge.", "Our list of phases has no other structure of this formula, so none was compared.", "r²SCAN puts the magnetic metals Cr, Fe and Co too low in energy beside many of their compounds, so one that has been made can seem unstable, most of all where that element is among its competing phases. In our tests, the formation energies of CoSb, Co₂P, Zr₂Co, HfCo₂, FeGe, FeSi and Cr₃Si lay about 0.1 to 0.2 eV per atom above measured ones, but those of Pt's alloys with Cr or Fe (CrPt₃, FePt, FePt₃ and Fe₃Pt) lay about as far below.", "r²SCAN can give a metal moments that are too large, or that the real one lacks, and can choose the wrong order."], "caution": "Some of these results are doubtful; see the notes after them.", "values": {"formation_energy_eV_per_atom": 0.019, "energy_above_hull_meV_per_atom": 85, "cohesive_energy_eV_per_atom": 3.28, "band_gap_eV": 0.0, "states_at_fermi_level_per_eV_per_atom": 0.29, "unenhanced_sommerfeld_coefficient_mJ_per_K2_per_mol_of_atoms": 0.69, "density_g_per_cm3": 8.51, "volume_Å3_per_atom": 12.25, "magnetic_order": "ferromagnetic", "kind_of_order_is_decided_in_this_method": false, "net_moment_μB_per_formula_unit": 9.1, "dimensions_of_bonding": 3, "is_polar": false, "nearest_neighbours_Å": {"Co–Ge": 2.52, "Co–Zn": 2.53}, "neighbours": {"Co1": "2 Ge at 2.54 Å, 6 Zn (2 at 2.56, 2 at 2.57 and 2 at 2.59 Å) and 4 Co (1 at 2.63, 2 at 2.66 and 1 at 2.72 Å) [cuboctahedron]", "Co2": "1 Ge at 2.52 Å, 7 Zn at 2.53 to 2.57 Å and 4 Co at 2.66 to 2.71 Å [cuboctahedron]", "Zn1": "8 Co (4 at 2.53 and 4 at 2.56 Å), 2 Ge at 2.67 Å and 2 Zn at 2.70 Å [cuboctahedron]", "Zn2": "8 Co (4 at 2.55 and 4 at 2.57 Å) and 4 Zn (1 at 2.63, 2 at 2.67 and 1 at 2.70 Å) [cuboctahedron]", "Zn3": "8 Co at 2.53 to 2.59 Å, 3 Zn (1 at 2.58 and 2 at 2.67 Å) and 1 Ge at 2.73 Å [cuboctahedron]", "Ge": "8 Co (4 at 2.52 and 4 at 2.54 Å) and 4 Zn (2 at 2.67 and 2 at 2.73 Å) [cuboctahedron]"}, "lowest_mixture_of_other_formulas": [{"formula": "Co2Zn3", "space_group": "P4_132", "share_of_atoms": 0.694, "formation_energy_eV_per_atom": -0.069, "structure_is_from": "our own calculations"}, {"formula": "CoGe", "space_group": "Pnma", "share_of_atoms": 0.167, "formation_energy_eV_per_atom": -0.104, "structure_is_by_analogy": true}, {"formula": "Co", "share_of_atoms": 0.139}], "energy_above_that_mixture_meV_per_atom": 85}, "structure": {"cell": {"a": 4.343, "b": 5.348, "c": 6.357, "beta": 95.45}, "sites": [["Co", "2i", 0, 0.2542, 0], ["Co", "4o", 0.3377, 0.2507, 0.6714], ["Zn", "1d", 0.5, 0, 0], ["Zn", "2m", 0.1635, 0, 0.3361], ["Zn", "2n", 0.1666, 0.5, 0.3429], ["Ge", "1e", 0.5, 0.5, 0]], "relaxed_in": "r²SCAN", "before_relaxation": {"source": "a calculated one from the Alexandria database", "space_group": "Cmmm", "cell": {"a": 4.059, "b": 12.197, "c": 5.748}, "sites": [["Co", "4k", 0, 0, 0.2612], ["Co", "8n", 0, 0.3381, 0.2527], ["Zn", "2b", 0.5, 0, 0], ["Zn", "4i", 0, 0.1673, 0], ["Zn", "4j", 0, 0.173, 0.5], ["Ge", "2c", 0.5, 0, 0.5]]}}, "notes_on_the_results": {"notes": ["The crystal's relaxation began in space group Cmmm with 12 atoms in the primitive cell, and didn't keep that symmetry.", "The magnetic order is undecided, since an order that lay near or below parallel spins in rougher runs has no final run on this structure."]}, "run_times": {"relaxation_and_ground_state": ["The learned potential PET-OMat, first guess at the structure, which DFT may not use (12 atoms): 9 s on 4 vCPUs (AMD EPYC).", "r²SCAN single point, 16 runs (12 atoms): from 13 s (216 k-points, light settings) to 59 s (216 k-points, spin-polarised, light settings) on 4 vCPUs (AMD EPYC), summing to 9.4 min.", "r²SCAN single point, 42 runs (spin-polarised): from 10 s (12 atoms, 216 k-points, light settings) to 64 s (24 atoms, 288 k-points) on 16 vCPUs, summing to 18 min.", "r²SCAN relaxation, 11 runs (spin-polarised): from 30 s (24 atoms, 135 k-points, 7 steps) to 2.2 min (24 atoms, 150 k-points, 14 steps) on 16 vCPUs (AMD EPYC), summing to 9.4 min.", "r²SCAN single point with band energies (12 atoms, 588 k-points, bands at 416 k-points, spin-polarised): 64 s on 16 vCPUs (AMD EPYC).", "Together these used 8.3 vCPU-hours."]}}